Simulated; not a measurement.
{"title": "HBr replacing OH on (*O)₃Si(OH), on α-cristobalite SiO₂(101) with 4.9 single silanols per nm²", "sort": "exchange of an end group", "process": "chemical etching, by neutral molecules or atoms in a vacuum, with no ions, light or solvent", "equation": "(*O)₃Si(OH) + HBr(g) → (*O)₃SiBr + H₂O(g)", "notation": "A star marks an atom that is bound to the rest of the solid, a dot a dangling bond, and (g) one molecule or atom in the gas.", "surface": "α-cristobalite SiO₂(101) with 4.9 single silanols per nm².", "molecules": ["HBr, hydrogen bromide"], "series": [{"series": "A molecule breaks one of a surface atom's bonds (the proton's relay: none; the surface: α-cristobalite SiO₂(101) with 4.9 single silanols per nm²; the site: 1; the bond: to OH; the atom's end groups: (OH); the atom's bonds to the solid: 3)", "what_changes": "the etchant", "here": "HBr"}, {"series": "A molecule breaks one of a surface atom's bonds (the etchant: HBr; the proton's relay: none; the atom's end groups: (OH); the atom's bonds to the solid: 3; the kind of bond: an end group's)", "what_changes": "the surface and its site", "here": "α-cristobalite SiO₂(101) with 4.9 single silanols per nm²; site 1; (*O)₃Si(OH); bond to OH"}], "method": {"slab": "The slab was cut from the bulk crystal, with two sheets of tetrahedra. Its lowest layers are held at the bulk's places, and their cut bonds are capped with H. Its top was annealed with the learned potential PET-MAD-S 1.6, and r²SCAN+rVV10 then chose among several forms. For this record DFT relaxed all but the 40 held atoms of the slab's 112 (Si₃₂H₁₆O₆₄), in a periodic cell of 12.86 by 12.86 Å at 99° (1.63 nm²) that is 25 Å high.", "dft": "Plane-wave PAW DFT, with a cutoff of 540 eV (around which the plane waves fade out), the Γ point alone, Gaussian smearing of 0.01 eV and a dipole correction. Each gas is one molecule in a box, at the same cutoff. Structures were converged on r²SCAN+rVV10's own forces, to 0.03 eV/Å unless a doubt says otherwise, by our optimiser, in which a learned potential only chooses the next point. Each energy is then a single point with a search for lower electronic states, magnetic ones included. The values in HSE06-D3(BJ), rev-vdW-DF2, RPBE and ωB97M-V are such single points on r²SCAN+rVV10's structures, and not those methods' own minima or saddles. RPBE has no dispersion term, so can put a state that dispersion binds, as it does a large adsorbed molecule, far too high.", "search": "Paths were searched with the potential PET-MAD (PET-MAD-S 1.6, learned from r²SCAN without spin), with D3(BJ) added. From 1 choice of reacting atoms it relaxed 159 poses with the bonds half made, tried to climb from 10 of them to saddles, and drove the bonds from 16 other starts, and found 25 paths, repeats included. 4 of the lowest paths were then tried in DFT. The record gives one that runs downhill from the gas if there is one, and otherwise the lowest, preferring those without side reactions. Each saddle has a negative curvature in DFT, and was followed down on both sides. A lower path, or another reaction altogether, may exist. Any barrier between the gas and the path's start wasn't searched for in DFT. Beside those counts, a second search from 24 new starts, with another learned potential, offered DFT two further paths. The path that is given came from it. The lowest product was also sought by a second search, from new starts.", "clusters": "A value “on a cluster” is the slab's in ωB97M-V, plus the named method's less ωB97M-V's on H5BrO4Si, which is cut from each structure around the reacting atoms, with H on its 3 cut bonds. A gas is its own cluster. Those runs are the DFT code's, all-electron and scalar-relativistic, with the functionals in x2c-TZVPPall with added diffuse functions, and with no counterpoise correction. CCSD(T) is on restricted Hartree–Fock orbitals, with a frozen core and frozen natural orbitals, in x2c-TZVPPall, and MP2 adds the step to x2c-QZVPPall with diffuse functions, without extrapolating. Whatever the cluster leaves out, such as most of a molecule's binding by dispersion, stays the hybrid's. As a test of the cut, the change from r²SCAN+rVV10 to ωB97M-V in the barrier differs by 0.03 eV between cluster and slab, or 3% of that value. The lowest product has a cluster of its own, around its reacting atoms and any other changed bonds, which is cut from the surface before the step too. No test of that cut is given.", "zero_point_terms": "They are harmonic, from the vibrations of 8 atoms at and around the reacting bonds, with all the others held.", "warnings": "The optimiser's points go through the program's interface for dynamics, which can warn of a trajectory's energy whenever the search jumps to an unrelated structure. A real change of electronic state at a given structure shows against its single point, and is then listed as a doubt."}, "known_errors": ["Where 17 saddles from the same search were set against experiments, mostly for small molecules on silicon and metals, r²SCAN+rVV10's energy from the gas was off by 0.38 eV on average (70% of their mean size), and too low in 16. Against seven measured activation energies of eliminations from silanes, halodisilanes and germanes in the gas, r²SCAN+rVV10 with zero-point terms was off by 0.18 eV on average (8%), and missed our mark on the changes between like reactions (0.28 eV off, or about 100% of their mean size). On those molecules ωB97M-V (7%) and CCSD(T) (5%) met our marks. The highest step of one atom's removal didn't predict the measured activation energies of eight whole etches of Si and SiO₂, and missed our mark. Three of those, all by halogens or their atoms, had a stage for which no path to a stable product was found, and the other five were off by 0.8 eV on average (about 80%).", "In a random 44 steps with a whole barrier, a harder search from another seed moved that by a mean 0.04 eV (3%), and lowered no highest saddle by over 0.05 eV, but in two it found only a barrier 0.3 or 0.5 eV (5 or 48%) higher. Of eight with a partial or stray path, it lowered one by 1.05 eV (75% of those barriers' mean). Of 11 with no barrier, it gave a saddle in one. ", "Energies are electronic ones, extrapolated to no smearing, with no zero-point, thermal or entropy terms and no spin–orbit coupling. They hold for this slab and coverage, and the slab's size wasn't varied for this case."], "reacting_bonds": {"mechanism_searched": "The reacting Si atom gains Br, and the O atom from which it parts gains H.", "site_and_mechanism": "directly", "bonds_to_form": ["Si81–Br113", "O105–H114"], "bonds_to_break": ["Br113–H114", "Si81–O105"]}, "outcome": "Two saddles were found on the path.", "values": [{"quantity": "barrier", "definition": "The energy of saddle 1 less that of the path's start. It's the path's largest rise from a minimum to a later saddle.", "eV": {"r²SCAN+rVV10": 1.01, "CCSD(T) on a cluster": 1.07, "HSE06-D3(BJ)": 1.0, "rev-vdW-DF2": 1.03, "RPBE": 1.16, "ωB97M-V": 0.95}, "agreement": "The slab's 4 methods with dispersion span 0.08 eV, or 8% of r²SCAN+rVV10's value.", "zero_point_term_to_add_eV": {"r²SCAN+rVV10": 0.09}}, {"quantity": "saddle's energy from the gas", "definition": "The energy of saddle 1 less that of the reactants apart. It's negative where the saddle lies below the gas's level.", "eV": {"r²SCAN+rVV10": 0.61, "CCSD(T) on a cluster": 0.81, "HSE06-D3(BJ)": 0.57, "rev-vdW-DF2": 0.67, "RPBE": 1.08, "ωB97M-V": 0.68}, "agreement": "The slab's 4 methods with dispersion agree on the sign, and span 0.11 eV, or 18% of r²SCAN+rVV10's value. RPBE, without dispersion, has the same sign as r²SCAN+rVV10.", "zero_point_term_to_add_eV": {"r²SCAN+rVV10": 0.14}}, {"quantity": "reverse barrier", "definition": "The energy of saddle 1 less that of the path's end. It's the largest such rise on the way back from the path's end.", "eV": {"r²SCAN+rVV10": 0.85, "CCSD(T) on a cluster": 1.0, "HSE06-D3(BJ)": 0.94, "rev-vdW-DF2": 0.86, "RPBE": 1.11, "ωB97M-V": 0.9}, "agreement": "The slab's 4 methods with dispersion span 0.09 eV, or 11% of r²SCAN+rVV10's value.", "zero_point_term_to_add_eV": {"r²SCAN+rVV10": 0.02}}, {"quantity": "adsorption energy", "definition": "The energy of the path's start less that of the reactants apart. It's negative where the gas binds, before it reacts. Only places near the reacting sites were searched.", "eV": {"r²SCAN+rVV10": -0.4, "CCSD(T) on a cluster": -0.26, "HSE06-D3(BJ)": -0.42, "rev-vdW-DF2": -0.36, "RPBE": -0.08, "ωB97M-V": -0.27}, "agreement": "The slab's 4 methods with dispersion agree on the sign, and span 0.15 eV, or 37% of r²SCAN+rVV10's value. RPBE, without dispersion, has the same sign as r²SCAN+rVV10.", "zero_point_term_to_add_eV": {"r²SCAN+rVV10": 0.05}}, {"quantity": "reaction energy", "definition": "The energy of the products apart less that of the reactants apart. It's negative where the step releases energy. The surface after was relaxed from this path's end, and may not be in its lowest form.", "eV": {"r²SCAN+rVV10": 0.37, "CCSD(T) on a cluster": 0.39, "HSE06-D3(BJ)": 0.21, "rev-vdW-DF2": 0.37, "RPBE": 0.25, "ωB97M-V": 0.36}, "agreement": "The slab's 4 methods with dispersion agree on the sign, and span 0.16 eV, or 43% of r²SCAN+rVV10's value. RPBE, without dispersion, has the same sign as r²SCAN+rVV10.", "zero_point_term_to_add_eV": {"r²SCAN+rVV10": 0.05}}, {"quantity": "reaction energy to the lowest product found", "definition": "The same equation's energy, to the lowest product of a separate search over sites and conformers, which a learned potential proposed and DFT relaxed. No path to that product was calculated. This case's series take this value. Its route or site: directly. In it Si81 is bonded to O85, O78, O57 and Br113; Br113 is bonded to Si81.", "eV": {"r²SCAN+rVV10": 0.26, "CCSD(T) on a cluster": 0.28, "HSE06-D3(BJ)": 0.12, "rev-vdW-DF2": 0.24, "RPBE": 0.21, "ωB97M-V": 0.25}, "agreement": "The slab's 4 methods with dispersion agree on the sign, and span 0.14 eV, or 54% of r²SCAN+rVV10's value. RPBE, without dispersion, has the same sign as r²SCAN+rVV10."}, {"quantity": "reaction energy before anything leaves", "definition": "The energy of the path's end less that of the reactants apart.", "eV": {"r²SCAN+rVV10": -0.24, "CCSD(T) on a cluster": -0.18, "HSE06-D3(BJ)": -0.36, "rev-vdW-DF2": -0.19, "RPBE": -0.03, "ωB97M-V": -0.21}, "agreement": "The slab's 4 methods with dispersion agree on the sign, and span 0.17 eV, or 71% of r²SCAN+rVV10's value.", "zero_point_term_to_add_eV": {"r²SCAN+rVV10": 0.13}}, {"quantity": "desorption energy of what leaves", "definition": "The energy of the products apart less that of the path's end. It includes the surface's relaxation afterwards, and no barrier to it was searched for.", "eV": {"r²SCAN+rVV10": 0.61, "CCSD(T) on a cluster": 0.57, "HSE06-D3(BJ)": 0.57, "rev-vdW-DF2": 0.55, "RPBE": 0.28, "ωB97M-V": 0.57}, "agreement": "The slab's 4 methods with dispersion agree on the sign, and span 0.06 eV, or 10% of r²SCAN+rVV10's value. RPBE, without dispersion, has the same sign as r²SCAN+rVV10.", "zero_point_term_to_add_eV": {"r²SCAN+rVV10": -0.08}}], "rate_constants": {"about": "log₁₀ of rates in s⁻¹ over one saddle at one site, by harmonic transition-state theory. Each takes its method's energies, and r²SCAN+rVV10's quantum vibrations of the atoms that the zero-point terms cover, with those under 50 cm⁻¹ raised to that. The spread is that of the methods with dispersion. It isn't the whole error, since tunnelling, other paths, anharmonic motion and the other atoms' entropy are left out. None is given where a barrier is too low for the theory, or from a molecule that the method binds by under 3kT. They haven't been checked against measurements, and aren't rates of growth or etching.", "tables": [{"of": "From the gas over saddle 1. It's for a free site and an ideal gas at 1 Torr, and holds while adsorbed molecules mostly desorb again. None is given where they would mostly fill the site.", "rates": [{"celsius": 25, "log10_per_second": {"r²SCAN+rVV10": -10.5, "CCSD(T) on a cluster": -13.8, "HSE06-D3(BJ)": -9.8, "rev-vdW-DF2": -11.4, "RPBE": -18.4, "ωB97M-V": -11.6}, "spread_in_decades": 4.0}, {"celsius": 250, "log10_per_second": {"r²SCAN+rVV10": -5.0, "CCSD(T) on a cluster": -6.9, "HSE06-D3(BJ)": -4.6, "rev-vdW-DF2": -5.5, "RPBE": -9.5, "ωB97M-V": -5.6}, "spread_in_decades": 2.3}, {"celsius": 600, "log10_per_second": {"r²SCAN+rVV10": -1.9, "CCSD(T) on a cluster": -3.1, "HSE06-D3(BJ)": -1.7, "rev-vdW-DF2": -2.3, "RPBE": -4.7, "ωB97M-V": -2.3}, "spread_in_decades": 1.4}]}, {"of": "From the path's start over saddle 1. The molecule can desorb instead, so this doesn't rank gases by how readily they react.", "rates": [{"celsius": 25, "log10_per_second": {"r²SCAN+rVV10": -6.3, "CCSD(T) on a cluster": -7.3, "HSE06-D3(BJ)": -6.1, "rev-vdW-DF2": -6.6, "RPBE": null, "ωB97M-V": -5.3}, "spread_in_decades": 2.0}, {"celsius": 250, "log10_per_second": {"r²SCAN+rVV10": 1.8, "CCSD(T) on a cluster": 1.3, "HSE06-D3(BJ)": 2.0, "rev-vdW-DF2": 1.7, "RPBE": null, "ωB97M-V": 2.4}, "spread_in_decades": 1.1}, {"celsius": 600, "log10_per_second": {"r²SCAN+rVV10": 6.2, "CCSD(T) on a cluster": null, "HSE06-D3(BJ)": 6.2, "rev-vdW-DF2": 6.1, "RPBE": null, "ωB97M-V": null}}]}, {"of": "Backwards from the path's end over saddle 1. The molecule can desorb instead, so this doesn't rank gases by how readily they react.", "rates": [{"celsius": 25, "log10_per_second": {"r²SCAN+rVV10": -2.9, "CCSD(T) on a cluster": -5.4, "HSE06-D3(BJ)": -4.4, "rev-vdW-DF2": -3.0, "RPBE": -7.3, "ωB97M-V": -3.7}, "spread_in_decades": 2.5}, {"celsius": 250, "log10_per_second": {"r²SCAN+rVV10": 3.2, "CCSD(T) on a cluster": 1.8, "HSE06-D3(BJ)": 2.4, "rev-vdW-DF2": 3.2, "RPBE": 0.7, "ωB97M-V": 2.8}, "spread_in_decades": 1.4}, {"celsius": 600, "log10_per_second": {"r²SCAN+rVV10": 6.5, "CCSD(T) on a cluster": 5.6, "HSE06-D3(BJ)": 6.0, "rev-vdW-DF2": 6.4, "RPBE": null, "ωB97M-V": 6.2}, "spread_in_decades": 0.9}]}]}, "states": {"about": "All of these are r²SCAN+rVV10's, unless a key names another method. An atom's number is its place in the cell, and a bonded neighbour is any atom within about 1.3 times the sum of the covalent radii, which at a saddle can be a mere contact. Energies count from the surface before the step, with any arriving gas far away. An imaginary wavenumber is from DFT's curvature along a direction that the optimiser's model gave, so its size is a lower limit. Stiff vibrations are the harmonic ones above 1300 cm⁻¹, of the atoms around the reacting bonds alone. A slab's gap and edges are those of the whole thin slab at its k-points, surface states and underside included, so they aren't the material's own. Where a molecule has no bound empty level, its LUMO is a state of its box. The dipole is the whole cell's, and is positive where its positive end is on top.", "in_order": [{"state": "the surface before the step", "is": "a minimum", "lengths_Å": {"Si81–O105": 1.63}, "stiff_vibrations_per_cm": [3800], "bonded_neighbours_Å": {"Si81": "O85 1.62, O78 1.62, O57 1.62, O105 1.63", "O105": "H109 0.96, Si81 1.63"}, "bader_charges_e": {"Si81": 3.35, "O105": -1.45}, "gap_eV": {"r²SCAN+rVV10": 6.72, "HSE06-D3(BJ)": 7.77}, "band_edges_from_the_vacuum_eV": {"r²SCAN+rVV10": {"highest_filled": -8.31, "lowest_empty": -1.59}, "HSE06-D3(BJ)": {"highest_filled": -9.17, "lowest_empty": -1.4}}, "dipole_e_Å": -0.08}, {"state": "the arriving gas", "is": "a molecule of HBr", "lengths_Å": {"Br113–H114": 1.42}, "stiff_vibrations_per_cm": [2637], "bonded_neighbours_Å": {"Br113": "H114 1.42", "H114": "Br113 1.42"}, "bader_charges_e": {"Br113": -0.13, "H114": 0.13}, "homo_lumo_gap_eV": {"r²SCAN+rVV10": 6.8, "HSE06-D3(BJ)": 7.31}}, {"state": "the path's start", "is": "a minimum", "energy_eV": -0.4, "lengths_Å": {"Si81–Br113": 4.06, "O105–H114": 1.55, "Br113–H114": 1.5, "Si81–O105": 1.65}, "stiff_vibrations_per_cm": [1762, 3693], "bonded_neighbours_Å": {"Si81": "O85 1.61, O57 1.61, O78 1.61, O105 1.65", "O105": "H109 0.97, Si81 1.65", "Br113": "H114 1.50", "H114": "Br113 1.50"}, "bader_charges_e": {"Si81": 3.35, "O105": -1.42, "Br113": -0.36, "H114": 0.34, "sum over the atoms from the gas": -0.02}, "gap_eV": {"r²SCAN+rVV10": 6.3, "HSE06-D3(BJ)": 7.09}, "dipole_e_Å": -0.18}, {"state": "saddle 1", "is": "a saddle", "energy_eV": 0.61, "lengths_Å": {"Si81–Br113": 2.54, "O105–H114": 0.97, "Br113–H114": 2.27, "Si81–O105": 1.91}, "angles_deg": {"H114–Br113–Si81": 61, "O105–Si81–Br113": 76, "Br113–H114–O105": 111, "Si81–O105–H114": 112}, "imaginary_wavenumber_per_cm": 181, "stiff_vibrations_per_cm": [1569, 3530, 3615], "bonded_neighbours_Å": {"Si81": "O85 1.61, O78 1.63, O57 1.65, O105 1.91, Br113 2.54", "O105": "H114 0.97, H109 0.98, Si81 1.91", "Br113": "Si81 2.54", "H114": "O105 0.97"}, "bader_charges_e": {"Si81": 3.26, "O105": -1.32, "Br113": -0.69, "H114": 0.64}, "gap_eV": {"r²SCAN+rVV10": 5.63, "HSE06-D3(BJ)": 6.39}, "dipole_e_Å": 0.07}, {"state": "intermediate 1", "is": "a minimum", "energy_eV": 0.47, "lengths_Å": {"Si81–Br113": 2.36, "O105–H114": 0.97, "Br113–H114": 2.6, "Si81–O105": 2.03}}, {"state": "saddle 2", "is": "a saddle", "energy_eV": 0.5, "lengths_Å": {"Si81–Br113": 2.28, "O105–H114": 0.97, "Br113–H114": 2.83, "Si81–O105": 2.35}, "angles_deg": {"H114–Br113–Si81": 67, "O105–Si81–Br113": 75, "Br113–H114–O105": 79, "Si81–O105–H114": 113}, "imaginary_wavenumber_per_cm": 81, "stiff_vibrations_per_cm": [1645, 3679, 3793], "bonded_neighbours_Å": {"Si81": "O85 1.61, O57 1.63, O78 1.63, Br113 2.28", "O105": "H114 0.97, H109 0.97", "Br113": "Si81 2.28", "H114": "O105 0.97"}, "bader_charges_e": {"Si81": 3.24, "O105": -1.19, "Br113": -0.71, "H114": 0.6}, "gap_eV": {"r²SCAN+rVV10": 6.04, "HSE06-D3(BJ)": 6.81}, "dipole_e_Å": 0.06}, {"state": "the path's end", "is": "a minimum", "energy_eV": -0.24, "lengths_Å": {"Si81–Br113": 2.21, "O105–H114": 0.96, "Br113–H114": 4.62, "Si81–O105": 4.46}, "stiff_vibrations_per_cm": [1651, 3747, 3835], "bonded_neighbours_Å": {"Si81": "O78 1.61, O57 1.61, O85 1.61, Br113 2.21", "O105": "H109 0.96, H114 0.96", "Br113": "Si81 2.21", "H114": "O105 0.96"}, "bader_charges_e": {"Si81": 3.25, "O105": -1.17, "Br113": -0.73, "H114": 0.6}, "gap_eV": {"r²SCAN+rVV10": 6.45, "HSE06-D3(BJ)": 7.21}, "dipole_e_Å": -0.07}, {"state": "the surface after the step", "is": "a minimum", "lengths_Å": {"Si81–Br113": 2.21}, "bonded_neighbours_Å": {"Si81": "O85 1.61, O78 1.61, O57 1.61, Br113 2.21", "Br113": "Si81 2.21"}, "bader_charges_e": {"Si81": 3.26, "Br113": -0.73}, "gap_eV": {"r²SCAN+rVV10": 6.43, "HSE06-D3(BJ)": 7.16}, "band_edges_from_the_vacuum_eV": {"r²SCAN+rVV10": {"highest_filled": -7.83, "lowest_empty": -1.4}, "HSE06-D3(BJ)": {"highest_filled": -8.44, "lowest_empty": -1.29}}, "dipole_e_Å": 0.07}, {"state": "the leaving gas", "is": "a molecule of H₂O", "lengths_Å": {"O105–H114": 0.96}, "stiff_vibrations_per_cm": [1642, 3812, 3914], "bonded_neighbours_Å": {"O105": "H114 0.96, H109 0.96", "H114": "O105 0.96"}, "bader_charges_e": {"O105": -1.13, "H114": 0.57}, "homo_lumo_gap_eV": {"r²SCAN+rVV10": 7.22, "HSE06-D3(BJ)": 7.97}}]}, "structures": {"about": "Positions in Å of the reacting groups and the atoms that hold them, with the vacuum along +z. The minima and saddles are r²SCAN+rVV10's. The slab is periodic in its plane, so two bonded atoms may be printed a cell apart.", "the path's start": "O57 5.26 11.11 11.60; O78 3.75 13.09 12.43; Si81 5.10 12.25 12.72; O85 6.35 13.25 12.82; O105 4.92 11.49 14.18; H109 4.93 10.53 14.19; Br113 2.95 12.75 16.14; H114 3.97 12.13 15.22", "saddle 1": "O57 5.32 11.08 11.82; O78 3.88 13.04 12.31; Si81 5.16 12.26 12.95; O85 6.41 13.28 12.90; O105 5.92 11.07 14.22; H109 6.12 10.15 13.95; Br113 3.99 12.83 15.14; H114 5.46 11.10 15.08", "saddle 2": "O57 5.40 11.03 11.98; O78 3.98 13.14 12.29; Si81 5.20 12.31 12.97; O85 6.44 13.35 12.91; O105 6.78 11.30 14.38; H109 7.47 11.03 13.76; Br113 4.12 12.03 14.96; H114 6.46 10.46 14.75", "the path's end": "O57 5.33 11.13 11.70; O78 3.86 13.18 12.37; Si81 5.16 12.33 12.76; O85 6.48 13.25 12.85; O105 9.06 12.36 14.92; H109 8.17 12.32 14.55; Br113 4.84 11.50 14.79; H114 9.46 11.51 14.69"}, "run_times": ["search for the step's paths with the learned potential PET-MAD and D3(BJ) (114 atoms): 2,890 s on 16 vCPUs (AMD EPYC).", "starts for a second search with the learned potential PET-MAD and D3(BJ) (114 atoms): 426 s on 8 vCPUs (AMD EPYC).", "searches for saddles and their ends with a learned potential, and not DFT (114 atoms): 41 s on one shared H100.", "single points on a second search's paths with the learned potential PET-MAD and D3(BJ) (114 atoms): 168 s on 4 vCPUs (AMD EPYC).", "r²SCAN+rVV10 relaxation, with the learned potential PET-MAD choosing the steps, 9 runs (111 to 114 atoms): 39 to 194 s each on 16 vCPUs (AMD EPYC, Intel Xeon).", "r²SCAN+rVV10 single point, with a search for lower electronic states, 14 runs (111 to 114 atoms): 44 to 112 s each on 16 vCPUs (AMD EPYC, Intel Xeon).", "r²SCAN+rVV10 relaxation of a molecule in the DFT code, with the learned potential PET-MAD choosing the steps, 2 runs (2 to 3 atoms): 13 to 27 s each on 8 vCPUs (AMD EPYC).", "r²SCAN+rVV10 single point of a molecule in the DFT code, with a search for lower electronic states, 2 runs (2 to 3 atoms): 16 to 33 s each on 8 vCPUs (AMD EPYC).", "r²SCAN+rVV10 search for saddles and their ends in the DFT code, with the learned potential PET-MAD choosing the steps (114 atoms): 1,284 s on 16 vCPUs (AMD EPYC).", "search for the lowest product with the learned potential PET-MAD and D3(BJ) (114 atoms): 269 s on 16 vCPUs (AMD EPYC).", "first guesses at the step's saddles with the learned potential PET-MAD and D3(BJ) (114 atoms): 494 s on 16 vCPUs (AMD EPYC).", "relaxations with a learned potential, and not DFT (111 atoms): 15 s on one shared H100.", "checks of the proposed structures with the learned potential PET-MAD and D3(BJ) (114 atoms): 34 s on 8 vCPUs (AMD EPYC).", "rev-vdW-DF2 single point, with a search for lower electronic states, 2 runs (111 to 112 atoms): 29 to 40 s each on 16 vCPUs (AMD EPYC).", "RPBE single point, with a search for lower electronic states, 2 runs (111 to 112 atoms): 18 to 35 s each on 16 vCPUs (AMD EPYC).", "HSE06-D3(BJ) single point, with a search for lower electronic states, 2 runs (111 to 112 atoms): 14 s each on one H200.", "ωB97M-V single point, with a search for lower electronic states, 2 runs (111 to 112 atoms): 23 to 25 s each on one H200.", "rev-vdW-DF2 single point of a molecule in the DFT code, with a search for lower electronic states, 2 runs (2 to 3 atoms): 11 to 18 s each on 8 vCPUs (AMD EPYC).", "RPBE single point of a molecule in the DFT code, with a search for lower electronic states, 2 runs (2 to 3 atoms): 6 to 15 s each on 8 vCPUs (AMD EPYC, Intel Xeon).", "HSE06-D3(BJ) single point of a molecule in the DFT code, with a search for lower electronic states, 2 runs (2 to 3 atoms): 13 to 19 s each on 8 vCPUs (AMD EPYC).", "ωB97M-V single point of a molecule in the DFT code, with a search for lower electronic states, 2 runs (2 to 3 atoms): 33 to 55 s each on 8 vCPUs (AMD EPYC).", "rev-vdW-DF2 single points on 5 structures in the DFT code, with a search for lower electronic states (114 atoms): 201 s on 16 vCPUs (AMD EPYC).", "RPBE single points on 5 structures in the DFT code, with a search for lower electronic states (114 atoms): 160 s on 16 vCPUs (AMD EPYC).", "HSE06-D3(BJ) single points on 5 structures in the DFT code, with a search for lower electronic states (114 atoms): 76 s on one H200.", "ωB97M-V single points on 5 structures in the DFT code, with a search for lower electronic states (114 atoms): 132 s on one H200.", "r²SCAN+rVV10 force constants by finite differences in the DFT code, 6 runs (111 to 114 atoms): 266 to 473 s each on 16 vCPUs (AMD EPYC).", "r²SCAN+rVV10 force constants by finite differences in the DFT code, 2 runs (2 to 3 atoms): 20 to 57 s each on 8 vCPUs (AMD EPYC).", "single points of a molecule or a capped cluster in HSE06-D3(BJ), ωB97M-V, r²SCAN+rVV10, in a triple-zeta basis, in the DFT code, 9 runs (2 to 11 atoms): 4 to 17 s each on 8 vCPUs (AMD EPYC, AMD EPYC 9755, Intel Xeon).", "CCSD(T) of a molecule or a capped cluster in a triple-zeta basis, with MP2 in a quadruple-zeta one, in the DFT code, 3 runs (2 to 9 atoms): 5 to 18 s each on 8 vCPUs (AMD EPYC).", "CCSD(T) of a molecule or a capped cluster in a triple-zeta basis, with MP2 in a quadruple-zeta one, in the DFT code, 6 runs (8 to 11 atoms): 28 to 36 s each on 16 vCPUs (AMD EPYC, AMD EPYC 9755, Intel Xeon)."]}